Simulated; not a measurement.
{"formula": "La6IrP2Se3", "space_group": "C2/m", "property": "plasma frequency and Fermi velocity", "method": {"name": "r²SCAN+rVV10", "program": "The DFT code and BoltzTraP2 26.3.1", "known_error": "In our tests on 28 metals, its plasma frequencies missed the measured ones by 13% in the median and were mostly too high, most of all in the magnets Fe and FeSn, at 1.7 and 2.6 times the measured."}, "notes": ["BoltzTraP2 interpolated the bands from 1352 irreducible k-points. The sums over the Fermi surface are at 300 K, without spin–orbit coupling. The plasma frequency is Drude's, unscreened. All electrons are taken to have one mean free path λ, which isn't calculated. Correlations that make electrons heavier are left out."], "values": {"plasma_frequency_eV": 2.05, "rms_fermi_velocity_1e5_m_per_s": 3.12, "resistivity_times_mean_free_path_1e-16_ohm_m2": 40.2, "lowest_plasma_frequency_eV": 1.39, "highest_plasma_frequency_eV": 2.38, "resistivity_times_mean_free_path_along_best_axis_1e-16_ohm_m2": 28.7, "resistivity_times_mean_free_path_along_worst_axis_1e-16_ohm_m2": 79.1}, "structure": {"cell": {"a": 18.647, "b": 4.246, "c": 8.692, "beta": 104.09}, "sites": [["La", "4i", 0.158, 0, 0.09], ["La", "4i", 0.1707, 0, 0.5759], ["La", "4i", 0.4976, 0, 0.7619], ["Ir", "2a", 0, 0, 0], ["P", "4i", 0.334, 0, 0.6639], ["Se", "2c", 0, 0, 0.5], ["Se", "4i", 0.3302, 0, 0.1662]], "relaxed_in": "r²SCAN+rVV10", "starting_structure": "a calculated one from the Alexandria database"}, "ground_state": {"method": "r²SCAN+rVV10", "program": "dft", "energy_above_hull_meV_per_atom": 26, "magnetic_order": "none"}, "notes_on_the_results": {"notes": ["The plasma frequency is 2.38 eV along b, 2.22 at 7° from c and 1.39 at 7° from the normal to the bc plane, with a root mean square of 2.05. On their own k-mesh, these sums have 0.46 states per eV and atom at the Fermi level.", "The resistivity times λ is 28.7 × 10⁻¹⁶ Ω m² along b, 36.9 at 3° from the normal to the ab plane and 79.1 at 3° from a, with a harmonic mean of 40.2."]}, "run_times": {"this_property": ["r²SCAN+rVV10 single point with band energies, 7 runs (12 atoms, 135 k-points): from 19 s (bands at 176 k-points) to 78 s (bands at 1,352 k-points) on 16 vCPUs (AMD EPYC), summing to 4.3 min.", "BoltzTraP2, band interpolation and Boltzmann transport, 4 runs (12 atoms, 4 bands): from 3 s (69 irreducible k-points) to 7 s (1,352 irreducible k-points) on 4 vCPUs (AMD EPYC), summing to 16 s.", "Together these used 69 vCPU-minutes."]}}